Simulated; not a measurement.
{"formula": "Cu3Ti2Nb2O12", "space_group": "C2/m", "property": "relaxed structure and formation energy", "method": {"name": "r²SCAN+U (U = 3 eV on Cu and 1.4 eV on Ti)", "program": "dft", "known_error": "On oxides, oxysalts and halides of mono- and divalent Cu in our tests, each left out of the fit of its elements' energies, it missed measured formation enthalpies by 0.02 eV per atom on average. Its competing phases and elements may have used any of our builds. Put on one zero, their energies agreed within 0.13 meV per atom in nine of ten, but about one magnetic run in fifty ended in another state."}, "notes": ["A learned potential took the relaxation's first steps, and DFT finished it. No distortion of lower symmetry was looked for, except any that an order of spins or orbitals brings, so the crystal may be unstable against one.", "The hull is built from a list of measured and predicted phases of these elements, in the same method. Most of those were relaxed by a learned potential and then loosely by DFT, which in a few left the potential's cell as it was.", "The energies of the metals with a U, and of O₂, F₂ and Cl₂, each have a shift that is fitted to measured formation enthalpies.", "A label such as Cu1 counts that element's sites, in the structure's order.", "The formation energy is relative to Cu's fitted energy, Ti's fitted energy, bcc Nb and O₂'s fitted energy.", "Our list of phases has no other structure of this formula, so none was compared.", "The relaxed crystal is itself among the listed phases, one from the Materials Project.", "Its gap is called direct or indirect in the zone of the magnetic cell, which is twice as large as the crystal's primitive cell and folds its bands.", "In our tests on ten oxides and oxychlorides of divalent Cu, the gap in r²SCAN with a U missed measured ones by 0.4 eV on average, and was from 1.0 too narrow to 0.4 too wide.", "r²SCAN+U can choose the wrong magnetic order, or give one to a crystal that really has none."], "caution": "Some of these results are doubtful; see the notes after them.", "values": {"formation_energy_eV_per_atom": -2.381, "energy_above_hull_meV_per_atom": 25, "band_gap_eV": 1.73, "gap_is_direct": false, "least_direct_gap_eV": 1.88, "density_g_per_cm3": 5.34, "volume_Å3_per_atom": 10.87, "magnetic_order": "antiferromagnetic", "kind_of_order_is_decided_in_this_method": true, "net_moment_μB_per_formula_unit": 0.0, "dimensions_of_bonding": 3, "is_polar": false, "nearest_neighbours_Å": {"Cu–O": 1.95, "Ti–O": 1.97, "Nb–O": 1.98}, "neighbours": {"Cu1, Cu2 and Cu3": "8 O (4 at 1.95 to 1.96 and 4 at 2.74 to 2.75 Å) [CuO₄ square; more O from 3.28 Å]", "Ti": "6 O (2 at 1.97 and 4 at 1.98 Å) [TiO₆ octahedron]", "Nb": "6 O (2 at 1.98 and 4 at 1.99 Å) [NbO₆ octahedron]", "O1": "2 Cu at 1.95 and 2.74 Å and 2 Ti at 1.98 Å", "O2": "2 Cu at 1.96 and 2.75 Å and 2 Nb at 1.99 Å", "O3 and O4": "2 Cu (1 at 1.96 and 1 at 2.75 Å), 1 Nb at 1.98 to 1.99 Å and 1 Ti at 1.97 to 1.98 Å"}, "shortest_distances_of_other_pairs_Å": {"Cu–Ti": 3.21, "Cu–Nb": 3.21, "Cu–Cu": 3.72, "Ti–Nb": 3.72, "Ti–Ti": 3.73, "Nb–Nb": 3.73}, "lowest_mixture_of_other_formulas": [{"formula": "CuNb2O6", "space_group": "P2_1/c", "share_of_atoms": 0.474, "formation_energy_eV_per_atom": -2.517, "structure_is_from": "the Materials Project"}, {"formula": "TiO2", "space_group": "I4_1/amd", "share_of_atoms": 0.316, "formation_energy_eV_per_atom": -3.301, "structure_is_from": "the Materials Project"}, {"formula": "CuO", "space_group": "C2/c", "share_of_atoms": 0.21, "formation_energy_eV_per_atom": -0.813, "structure_is_from": "the Materials Project"}], "energy_above_that_mixture_meV_per_atom": 25}, "structure": {"cell": {"a": 10.475, "b": 7.45, "c": 7.443, "beta": 134.69}, "sites": [["Cu", "2a", 0, 0, 0], ["Cu", "2b", 0, 0.5, 0], ["Cu", "2c", 0, 0, 0.5], ["Ti", "4e", 0.25, 0.25, 0], ["Nb", "4f", 0.25, 0.25, 0.5], ["O", "4i", 0.3148, 0, 0.0028], ["O", "4i", 0.3195, 0, 0.6303], ["O", "8j", 0.0002, 0.1886, 0.6831], ["O", "8j", 0.1887, 0.183, 0.1883]], "relaxed_in": "r²SCAN+U (U = 3 eV on Cu and 1.4 eV on Ti)", "before_relaxation": {"source": "a calculated one from the Materials Project", "space_group": "C2/m", "cell": {"a": 10.582, "b": 7.542, "c": 7.528, "beta": 134.61}, "sites": [["Cu", "2a", 0, 0, 0], ["Cu", "2b", 0, 0.5, 0], ["Cu", "2c", 0, 0, 0.5], ["Ti", "4e", 0.25, 0.25, 0], ["Nb", "4f", 0.25, 0.25, 0.5], ["O", "4i", 0.3164, 0, 0.0052], ["O", "4i", 0.3219, 0, 0.6345], ["O", "8j", 0.0019, 0.1882, 0.6829], ["O", "8j", 0.1883, 0.1811, 0.1867]]}}, "notes_on_the_results": {"notes": ["Through its 8 O, each Cu shares edges with 4 Cu, 4 Ti and 4 Nb. Through its 6 O, Ti shares edges with 6 Cu, and corners with 2 Ti (Ti–O–Ti 141°) and 4 Nb. Through its 6 O, Nb shares edges with 6 Cu, and corners with 4 Ti and 2 Nb (Nb–O–Nb 139°).", "The TiO₂ in the mixture lies 8 meV per atom below its usual form, which is in space group P4_2/mnm (COD 9001681).", "Occupations of the d shells' natural orbitals, out of 1 for each spin, with U = 3 eV on Cu and 1.4 eV on Ti: Cu1, majority 1.00 × 2, 0.99 × 2, 0.98 and minority 1.00 × 2, 0.99, 0.98, 0.34; Cu2, majority 1.00 × 2, 0.99 × 2, 0.98 and minority 1.00 × 2, 0.99, 0.98, 0.34; Cu3, majority 1.00 × 2, 0.99 × 2, 0.98 and minority 1.00 × 2, 0.99, 0.98, 0.34; Ti, 0.29, 0.28, 0.17, 0.15 × 2 in both spins.", "The electrons with a U may settle in several states, and this is the lowest that a search found in this cell."]}, "run_times": {"relaxation_and_ground_state": ["The learned potential PET-MAD, first guess at the structure, which DFT may not use (19 atoms): 25 s on 4 vCPUs (AMD EPYC).", "r²SCAN+U single point, 11 runs (19 atoms): from 11 s (45 k-points, light settings) to 20 s (60 k-points, spin-polarised, light settings) on 4 vCPUs (AMD EPYC), summing to 3.1 min.", "r²SCAN+U single point, 16 runs (spin-polarised): from 9 s (38 atoms, 16 k-points, light settings) to 39 s (38 atoms, 96 k-points) on 16 vCPUs (AMD EPYC), summing to 5.5 min.", "r²SCAN+U search for the lowest filling of the orbitals, 2 runs (spin-polarised, light settings): 25 s (19 atoms, 16 k-points) and 37 s (38 atoms, 8 k-points) on 4 vCPUs (AMD EPYC).", "r²SCAN+U relaxation (19 atoms, 45 k-points, spin-polarised, 6 steps): 17 s on 16 vCPUs (AMD EPYC).", "r²SCAN+U single point with band energies, 2 runs (38 atoms, 96 k-points, spin-polarised): 42 s (bands at 15 k-points) and 56 s (bands at 47 k-points) on 16 vCPUs (AMD EPYC).", "Together these used 2.3 vCPU-hours."]}}